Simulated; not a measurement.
{"formula": "Na2Ni3(PO4)2(OH)2", "space_group": "C2/m", "property": "infrared spectrum", "method": {"name": "r²SCAN+U (U = 2.4 eV on Ni), from the harmonic vibrations at Γ and the Born charges, with those charges from Berry phases, and with the electronic permittivity in HSE06", "program": "dft", "known_error": "In our tests of r²SCAN on 200 measured infrared and Raman lines of 41 crystals, half of the frequencies were within 1.6% and nine in ten within 7%, soft ones worst, but no intensity was compared with a measurement; none of those tests was on a magnet."}, "notes": ["In our tests HSE06's electronic permittivity was 5% below the measured one in MnO, and 7 to 25% below PBEsol+U's in four oxides.", "By symmetry, the optical modes are 16Ag + 11Bg, seen in Raman spectra alone; and 10Au + 17Bu, seen in infrared spectra alone.", "Only a few kinds of bond are examined in naming a mode's motion, so it may also stretch others.", "The magnetic order has less symmetry than the atoms, and the modes are averaged over its domains, so any splitting that it causes is left out.", "The lines are at their harmonic, transverse frequencies. Stability away from Γ wasn't calculated. Intensities are areas, averaged over directions and for a mole of the formula as it's written. A relative one has the largest as 100, and is null where symmetry forbids the line. Brackets give the direction of the field that is absorbed. Only the main shares of the kinetic energy are given.", "Harmonic stretches of bonds to H lie several per cent above the real ones.", "The remaining notes are on the crystal's structure and ground state.", "In our tests on oxides of divalent Mn or Ni, the gap in r²SCAN with a U was mostly too narrow, by up to 1.8 eV.", "r²SCAN+U can choose the wrong magnetic order, or give one to a crystal that really has none."], "structure": {"cell": {"a": 14.238, "b": 5.679, "c": 4.941, "beta": 104.07}, "sites": [["Na", "4i", 0.2325, 0, 0.2863], ["Ni", "2a", 0, 0, 0], ["Ni", "4h", 0, 0.2677, 0.5], ["H", "4i", 0.1426, 0, 0.7534], ["P", "4i", 0.3742, 0, 0.9032], ["O", "4i", 0.0722, 0, 0.7113], ["O", "4i", 0.2639, 0, 0.8059], ["O", "4i", 0.4046, 0, 0.2277], ["O", "8j", 0.0881, 0.2749, 0.2173]], "relaxed_in": "r²SCAN+U (U = 2.4 eV on Ni)", "starting_structure": "a calculated one from the Materials Project"}, "values": {"infrared_active_lines": 27, "strongest_line_cm-1": 3487, "its_intensity_km_per_mol": 4019, "total_intensity_km_per_mol": 13455, "highest_polar_longitudinal_frequency_cm-1": 3541, "lines": [{"frequency_cm-1": 51, "symmetry": "Au (∥ b)", "relative_intensity": 4, "raman_active": false, "kinetic_energy": "Na 78%, O 18%"}, {"frequency_cm-1": 70, "symmetry": "Bg", "relative_intensity": null, "raman_active": true, "kinetic_energy": "Na 51%, O 40%"}, {"frequency_cm-1": 126, "symmetry": "Bu (⊥ b)", "relative_intensity": 0, "raman_active": false, "kinetic_energy": "Na 49%, O 26%, Ni 24%"}, {"frequency_cm-1": 140, "symmetry": "Ag", "relative_intensity": null, "raman_active": true, "kinetic_energy": "Na 94%"}, {"frequency_cm-1": 143, "symmetry": "Bg", "relative_intensity": null, "raman_active": true, "kinetic_energy": "Ni 42%, Na 36%, O 17%"}, {"frequency_cm-1": 147, "symmetry": "Ag", "relative_intensity": null, "raman_active": true, "kinetic_energy": "Na 65%, O 28%"}, {"frequency_cm-1": 150, "symmetry": "Au (∥ b)", "relative_intensity": 0, "raman_active": false, "kinetic_energy": "O 63%, Ni 24%"}, {"frequency_cm-1": 161, "symmetry": "Bu (⊥ b)", "relative_intensity": 4, "raman_active": false, "kinetic_energy": "Na 62%, Ni 27%"}, {"frequency_cm-1": 169, "symmetry": "Bg", "relative_intensity": null, "raman_active": true, "kinetic_energy": "O 45%, Ni 33%, P 18%"}, {"frequency_cm-1": 171, "symmetry": "Bu (⊥ b)", "relative_intensity": 2, "raman_active": false, "kinetic_energy": "Na 53%, Ni 28%, O 18%"}, {"frequency_cm-1": 181, "symmetry": "Ag", "relative_intensity": null, "raman_active": true, "kinetic_energy": "O 55%, Na 36%"}, {"frequency_cm-1": 191, "symmetry": "Bg", "relative_intensity": null, "raman_active": true, "kinetic_energy": "Ni 67%, O 28%"}, {"frequency_cm-1": 196, "symmetry": "Au (∥ b)", "relative_intensity": 2, "raman_active": false, "kinetic_energy": "Ni 83%, O 16%"}, {"frequency_cm-1": 199, "symmetry": "Bu (⊥ b)", "relative_intensity": 5, "raman_active": false, "kinetic_energy": "O 52%, Ni 31%"}, {"frequency_cm-1": 215, "symmetry": "Ag", "relative_intensity": null, "raman_active": true, "kinetic_energy": "O 82%"}, {"frequency_cm-1": 215, "symmetry": "Bg", "relative_intensity": null, "raman_active": true, "kinetic_energy": "O 60%, Ni 27%"}, {"frequency_cm-1": 235, "symmetry": "Ag", "relative_intensity": null, "raman_active": true, "kinetic_energy": "O 53%, P 28%, Ni 16%", "motion": "shifts PO₄ groups"}, {"frequency_cm-1": 240, "symmetry": "Bu (⊥ b)", "relative_intensity": 5, "raman_active": false, "kinetic_energy": "Ni 54%, O 37%"}, {"frequency_cm-1": 251, "symmetry": "Au (∥ b)", "relative_intensity": 7, "raman_active": false, "kinetic_energy": "O 58%, Ni 29%"}, {"frequency_cm-1": 257, "symmetry": "Bu (⊥ b)", "relative_intensity": 4, "raman_active": false, "kinetic_energy": "O 55%, Ni 33%"}, {"frequency_cm-1": 292, "symmetry": "Bu (⊥ b)", "relative_intensity": 7, "raman_active": false, "kinetic_energy": "Ni 72%, O 20%", "motion": "stretches Ni–O"}, {"frequency_cm-1": 298, "symmetry": "Ag", "relative_intensity": null, "raman_active": true, "kinetic_energy": "Ni 71%, O 21%"}, {"frequency_cm-1": 321, "symmetry": "Bg", "relative_intensity": null, "raman_active": true, "kinetic_energy": "O 89%", "motion": "turns PO₄ groups"}, {"frequency_cm-1": 355, "symmetry": "Au (∥ b)", "relative_intensity": 0, "raman_active": false, "kinetic_energy": "O 93%", "motion": "turns PO₄ groups"}, {"frequency_cm-1": 398, "symmetry": "Bg", "relative_intensity": null, "raman_active": true, "kinetic_energy": "O 94%", "motion": "bends PO₄ groups"}, {"frequency_cm-1": 422, "symmetry": "Ag", "relative_intensity": null, "raman_active": true, "kinetic_energy": "O 99%", "motion": "bends PO₄ groups"}, {"frequency_cm-1": 433, "symmetry": "Au (∥ b)", "relative_intensity": 3, "raman_active": false, "kinetic_energy": "O 92%", "motion": "bends PO₄ groups"}, {"frequency_cm-1": 448, "symmetry": "Bu (⊥ b)", "relative_intensity": 5, "raman_active": false, "kinetic_energy": "O 88%", "motion": "bends PO₄ groups"}, {"frequency_cm-1": 455, "symmetry": "Bg", "relative_intensity": null, "raman_active": true, "kinetic_energy": "O 86%", "motion": "shifts OH groups"}, {"frequency_cm-1": 466, "symmetry": "Bu (⊥ b)", "relative_intensity": 2, "raman_active": false, "kinetic_energy": "O 85%", "motion": "stretches Ni–O"}, {"frequency_cm-1": 479, "symmetry": "Ag", "relative_intensity": null, "raman_active": true, "kinetic_energy": "O 94%", "motion": "shifts OH groups"}, {"frequency_cm-1": 498, "symmetry": "Au (∥ b)", "relative_intensity": 5, "raman_active": false, "kinetic_energy": "O 84%", "motion": "shifts OH groups"}, {"frequency_cm-1": 506, "symmetry": "Bu (⊥ b)", "relative_intensity": 3, "raman_active": false, "kinetic_energy": "O 71%, P 16%", "motion": "bends PO₄ groups"}, {"frequency_cm-1": 531, "symmetry": "Ag", "relative_intensity": null, "raman_active": true, "kinetic_energy": "O 85%", "motion": "shifts OH groups"}, {"frequency_cm-1": 558, "symmetry": "Bu (⊥ b)", "relative_intensity": 3, "raman_active": false, "kinetic_energy": "O 71%, Ni 16%", "motion": "stretches Ni–O"}, {"frequency_cm-1": 571, "symmetry": "Ag", "relative_intensity": null, "raman_active": true, "kinetic_energy": "O 81%, P 18%", "motion": "bends PO₄ groups"}, {"frequency_cm-1": 572, "symmetry": "Au (∥ b)", "relative_intensity": 5, "raman_active": false, "kinetic_energy": "O 74%, P 24%", "motion": "bends PO₄ groups"}, {"frequency_cm-1": 583, "symmetry": "Bg", "relative_intensity": null, "raman_active": true, "kinetic_energy": "O 74%, P 23%", "motion": "bends PO₄ groups"}, {"frequency_cm-1": 587, "symmetry": "Bu (⊥ b)", "relative_intensity": 6, "raman_active": false, "kinetic_energy": "O 73%, P 23%", "motion": "bends PO₄ groups"}, {"frequency_cm-1": 590, "symmetry": "Ag", "relative_intensity": null, "raman_active": true, "kinetic_energy": "O 76%, P 23%", "motion": "bends PO₄ groups"}, {"frequency_cm-1": 885, "symmetry": "Bg", "relative_intensity": null, "raman_active": true, "kinetic_energy": "H 76%, O 18%", "motion": "turns OH groups"}, {"frequency_cm-1": 893, "symmetry": "Au (∥ b)", "relative_intensity": 12, "raman_active": false, "kinetic_energy": "H 89%", "motion": "turns OH groups"}, {"frequency_cm-1": 913, "symmetry": "Bu (⊥ b)", "relative_intensity": 9, "raman_active": false, "kinetic_energy": "O 92%", "motion": "stretches P–O"}, {"frequency_cm-1": 929, "symmetry": "Ag", "relative_intensity": null, "raman_active": true, "kinetic_energy": "O 96%", "motion": "stretches P–O symmetrically"}, {"frequency_cm-1": 954, "symmetry": "Bu (⊥ b)", "relative_intensity": 51, "raman_active": false, "kinetic_energy": "O 55%, P 42%", "motion": "stretches P–O antisymmetrically"}, {"frequency_cm-1": 954, "symmetry": "Ag", "relative_intensity": null, "raman_active": true, "kinetic_energy": "O 47%, P 33%, H 20%", "motion": "stretches P–O antisymmetrically"}, {"frequency_cm-1": 956, "symmetry": "Bg", "relative_intensity": null, "raman_active": true, "kinetic_energy": "O 49%, P 36%", "motion": "stretches P–O antisymmetrically"}, {"frequency_cm-1": 965, "symmetry": "Au (∥ b)", "relative_intensity": 38, "raman_active": false, "kinetic_energy": "O 55%, P 43%", "motion": "stretches P–O antisymmetrically"}, {"frequency_cm-1": 970, "symmetry": "Bu (⊥ b)", "relative_intensity": 1, "raman_active": false, "kinetic_energy": "H 89%", "motion": "turns OH groups"}, {"frequency_cm-1": 981, "symmetry": "Ag", "relative_intensity": null, "raman_active": true, "kinetic_energy": "H 75%, O 17%", "motion": "turns OH groups"}, {"frequency_cm-1": 1063, "symmetry": "Bu (⊥ b)", "relative_intensity": 51, "raman_active": false, "kinetic_energy": "O 62%, P 37%", "motion": "stretches P–O antisymmetrically"}, {"frequency_cm-1": 1085, "symmetry": "Ag", "relative_intensity": null, "raman_active": true, "kinetic_energy": "O 57%, P 43%", "motion": "stretches P–O antisymmetrically"}, {"frequency_cm-1": 3487, "symmetry": "Bu (⊥ b)", "relative_intensity": 100, "raman_active": false, "kinetic_energy": "H 94%", "motion": "stretches O–H"}, {"frequency_cm-1": 3499, "symmetry": "Ag", "relative_intensity": null, "raman_active": true, "kinetic_energy": "H 94%", "motion": "stretches O–H"}]}, "ground_state": {"method": "r²SCAN+U", "program": "dft", "energy_above_hull_meV_per_atom": 0, "magnetic_order": "antiferromagnetic"}, "notes_on_the_results": {"notes": ["The Born charges, as means over directions and each element's atoms, are 1.16 for Na, 2.02 for Ni, 0.64 for H, 3.57 for P and −1.68 for O. A line's dipole needn't follow from the mean Born charges, since their principal values run from 1.50 to 2.55 for Ni, from 0.24 to 1.41 for H and from −2.89 to −1.14 for O."]}, "run_times": {"this_property": ["r²SCAN+U finite-difference Γ-point phonons with their ground state (38 atoms, 24 k-points, spin-polarised): 19 min on 16 vCPUs (AMD EPYC).", "r²SCAN+U single point with Berry-phase polarisation, 58 runs (38 atoms, 30 k-points, spin-polarised): 20 to 58 s each on 16 vCPUs (AMD EPYC), summing to 38 min.", "HSE06 single point (38 atoms, 8 k-points, spin-polarised): 46 s on 16 vCPUs (AMD EPYC).", "HSE06 DFPT permittivity and Born charges with their ground state (38 atoms, 8 k-points, further k-points of its own for the field's response, spin-polarised): 5.5 min on 32 vCPUs (AMD EPYC).", "Together these used 18 vCPU-hours."]}}